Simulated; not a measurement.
{"fragment": "CH3CH(CH3)NCHCNCH(CH3)CH3", "formula": "C8H15N2", "covered_by": "Si*, 20 in the cell, or 12.8 a nm²", "face": "CoSi(100)", "about": "Part of a network of reactions for the thermal atomic layer deposition of CoSi on itself. The slab was cut from the crystal at rev-vdW-DF2's lattice (a = 4.419 Å), and is 7.5 Å thick, with its lowest 50% of atoms held and Co and Si outermost. In rev-vdW-DF2 it had the lowest surface energy, by only 1 to 3%, of 29 endings of 6 low-index faces that aren't polar, each in its smallest cell, at chemical potentials midway between those of the film's equilibria with its two neighbouring solids. In rev-vdW-DF2's tests of this slab with Cl, CO and an adatom, a finer k-mesh than the energies' moved an energy of adsorption by up to 0.008 eV (0.5%), a wider cell (where the site was the same) by 0.005 eV (0.3%), and more held layers by 0.01 eV (0.7%), where the percentages are of those energies' mean size. The clean slab has no moment in rev-vdW-DF2, but r²SCAN+rVV10 has a magnetic state that is 20 meV an atom lower, which isn't used.", "method": "Plane-wave PAW DFT in our DFT code. rev-vdW-DF2 made the structures and vibrations, from starts that learned potentials proposed, and r²SCAN+rVV10, optB88-vdW and RPBE are single points on those structures. optB88-vdW is close kin to rev-vdW-DF2, so their agreement shows little. RPBE has no dispersion, so it binds large fragments too weakly, to the slab and to each other. A star marks what is adsorbed. Energies are electronic, with no zero-point energy unless they say so. PET-MAD ran with D3 dispersion. The slab is Co64Si64, with its lowest 64 atoms held, in a cell of 1.56 nm² by 27.5 Å, with a dipole correction. Its k-mesh is 2×2 shifted for structures and 2×2 shifted for energies, which are extrapolated from a Gaussian smearing of 0.2 eV. Each energy had a search for lower electronic states. rev-vdW-DF2's also tested for a magnet, and the other methods have spin only where it found one. In a bond or a structure the slab's atoms are marked (s) and the layer's (l), and z is from the slab's highest atom under the layer alone. Atoms count as bonded within 1.22 times the sum of their covalent radii plus 0.1 Å, and hollows of different stacking aren't told apart. Wavenumbers are with the slab held still, so by the reduced mass the stretch of a bond to one of its atoms is too low, by up to about half where that atom is much the lighter. The layer is held still too, so the stretch of a heavy atom's bond to one of its light atoms can be several times too low. The layer serves as the surface. Its atoms stay near their places in the lowest arrangement found in which all touch the slab, and none of the slab's moves by over about 1.8 Å. Each energy is taken against that layer alone. Whatever the equation names is added to the whole layer. Whether such a layer would form, or last at a process's temperature, isn't tested here.", "the_layer_alone_in_rev-vdW-DF2": {"copies_by_their_bonds": {"Si to 1 Co and 1 Si": 10, "Si to 2 Co and 2 Si": 4, "Si to 1 Co and 2 Si": 2, "Si to 2 Co and 3 Si": 2, "Si to 1 Si": 2}, "contacts_of_bonding_length_between_copies": {"Si–Si": 28}}, "known_errors": ["Against 9 binding energies of H, O and small molecules on Ru, Rh and Ir, derived from measurements, the mean absolute error was 0.33 eV (29% of the mean size) in rev-vdW-DF2, 0.49 (43%) in r²SCAN+rVV10, 0.33 (29%) in optB88-vdW and 0.29 (25%) in RPBE. In rev-vdW-DF2, all of them were too strong. RPBE's error is mostly that of NH₃ and two alkanes, which it binds too weakly or not at all. In rev-vdW-DF2, 7 differences between them of over 0.2 eV (0.61 on average) were 25% off, and 100% had the right sign. So rev-vdW-DF2 missed our pass mark (0.2 eV and 25%, with differences under 50% off and 85% right in sign). Trends between faces are barely tested. No measured case had a halogen, a precursor or a large ligand, or was on Mo or a compound.", "That check is of clean faces. Among spectators only two values were checked, water's binding among O on Ru and CO's barrier to burning among O on Rh (with 0.44 of a layer, against the measured 0.5), and the mean absolute error was 0.18 eV (20% of the mean size) in rev-vdW-DF2, 0.33 (37%) in r²SCAN+rVV10, 0.18 (21%) in optB88-vdW and 0.27 (30%) in RPBE. These are too few for a pass.", "A lower arrangement may exist. A fragment that is no step's reactant has seldom had such a start.", "Of 161 random states and tops on covered faces, a search twice as long from another seed found one lower by over 0.1 eV for 29 (18%), by 1.12 eV at most, and only a higher one for 25. It found one for 1 of the 2 that had none.", "In 14 random cases with no spin in the narrower cells, VASP's r²SCAN+rVV10 gave the saddles' heights over their two ends within 0.008 eV of this program's on average (1.0% of their mean size), and 0.04 eV at worst."], "search": "The learned potential PET-MAD relaxed 112 starts, and then 96 changes to the lowest. Another learned potential relaxed the lowest again, with more starts. DFT relaxed 4 of the proposed structures.", "reaction": "8 CH4(g) + 2 NH3(g) → CH3CH(CH3)NCHCNCH(CH3)CH3* + 11.5 H2(g)", "its_energy_eV": {"covered": {"rev-vdW-DF2": 5.92, "r²SCAN+rVV10": 6.91, "optB88-vdW": 5.66, "RPBE": 8.96, "range": "3.30 eV, 48% of their mean size (1.25 eV without RPBE)", "signs": "agree"}, "clean": {"rev-vdW-DF2": 5.5, "r²SCAN+rVV10": 6.23, "optB88-vdW": 5.43, "RPBE": 9.06}}, "rise_from_the_clean_face_eV": {"rev-vdW-DF2": 0.42, "r²SCAN+rVV10": 0.68, "optB88-vdW": 0.23, "RPBE": -0.11, "range": "0.79 eV, 219% of their mean size (0.45 eV without RPBE)", "signs": "differ, but only by RPBE's"}, "in_rev-vdW-DF2": {"bonded": "N to 1 Si (×2); C to 1 Si", "bonded_on_the_clean_face": "N to 1 Si; C to 1 Co (×2); N to 1 Co and 1 Si", "bonds_to_the_slab_Å": {"N11–Si(l)": [1.8], "C12–Si(l)": [1.9], "N15–Si(l)": [1.79]}, "own_bonds_Å": {"C1–C5": 1.53, "C5–C7": 1.53, "C5–N11": 1.47, "N11–C12": 1.37, "C12–C13": 1.38, "C13–N15": 1.38, "N15–C16": 1.47, "C16–C18": 1.53, "C16–C22": 1.53}, "bader_charge_e": -1.87, "bader_charges_e": {"C1": 0.02, "C5": 0.35, "C7": 0.03, "N11": -1.42, "C12": -0.21, "C13": 0.37, "N15": -1.4, "C16": 0.36, "C18": 0.01, "C22": 0.02}, "work_function_eV": {"the_layer_alone": 4.61, "with_it": 3.78}, "structure_Å": "C1 0.00 0.00 5.53; H2 0.81 0.28 4.84; H3 -0.01 0.72 6.36; H4 0.24 -0.99 5.95; C5 -1.35 0.01 4.81; H6 -1.51 1.04 4.43; C7 -2.54 -0.31 5.71; H8 -2.46 -1.30 6.17; H9 -2.60 0.43 6.52; H10 -3.48 -0.27 5.14; N11 -1.33 -0.83 3.60; C12 -1.27 -2.20 3.58; C13 -1.03 -3.08 4.62; H14 -1.01 -2.79 5.67; N15 -0.72 -4.40 4.36; C16 -0.78 -5.36 5.48; H17 -0.47 -4.79 6.38; C18 0.21 -6.51 5.28; H19 -0.07 -7.13 4.41; H20 0.22 -7.16 6.16; H21 1.23 -6.13 5.12; C22 -2.20 -5.87 5.70; H23 -2.26 -6.49 6.60; H24 -2.91 -5.03 5.81; H25 -2.53 -6.47 4.84; Si(l) -1.52 -0.14 1.95; Si(l) -1.60 -2.92 1.85; Si(l) -0.42 -4.78 2.64"}, "run_times": ["a search for a fragment's layers with the learned potential PET-MAD (160 atoms): 7,965 s on 16 vCPUs (AMD EPYC).", "anneals by molecular dynamics, and relaxations with a learned potential, and not DFT (148 atoms): 40 s on one shared H100.", "relaxations with a learned potential, and not DFT, 2 runs (148 to 173 atoms): 2 to 56 s each on one shared H100.", "rev-vdW-DF2 relaxation of a slab in our DFT code, 6 runs (148 to 173 atoms): 66 to 1,725 s each on 16 vCPUs (AMD EPYC, Intel Xeon).", "rev-vdW-DF2 single point on a slab in our DFT code, with a search for lower electronic states, 4 runs (148 to 173 atoms): 201 to 2,599 s each on 16 vCPUs (AMD EPYC, Intel Xeon).", "a search for a fragment's poses with the learned potential PET-MAD (173 atoms): 1,977 s on 16 vCPUs (AMD EPYC).", "r²SCAN+rVV10 single point on a slab in our DFT code, with a search for lower electronic states, 2 runs (148 to 173 atoms): 219 to 536 s each on 16 vCPUs (AMD EPYC, Intel Xeon).", "optB88-vdW single point on a slab in our DFT code, with a search for lower electronic states, 2 runs (148 to 173 atoms): 57 to 244 s each on 16 vCPUs (AMD EPYC, Intel Xeon).", "RPBE single point on a slab in our DFT code, with a search for lower electronic states, 2 runs (148 to 173 atoms): 59 to 81 s each on 16 vCPUs (AMD EPYC).", "rev-vdW-DF2 force constants of an adsorbate by finite differences in our DFT code, 5 runs (173 atoms): 998 to 2,161 s each on 16 vCPUs (AMD EPYC, Intel Xeon)."]}